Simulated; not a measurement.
{"formula": "YCoF5", "space_group": "C2/c", "property": "band gap", "method": {"name": "HSE06, without phonons or spin–orbit coupling", "program": "dft", "known_error": "In our tests on 44 magnetic insulators of 3d metals, HSE06 missed the measured gap, mostly an edge of absorption, by 0.7 eV on average, and was usually too wide."}, "notes": ["Excitations within a partly filled d shell can absorb light far below this gap.", "Coordinates of k are in the reciprocal axes of the conventional cell.", "The remaining notes are on the crystal's structure and ground state.", "r²SCAN+U can choose the wrong magnetic order, or give one to a crystal that really has none."], "values": {"band_gap_eV": 5.13, "gap_type": "indirect, but nearly direct", "valence_top_at": "zone-boundary point k = (1, 0, 0)", "conduction_bottom_at": "zone-boundary point k = (0.5, 0.5, −0.5)", "least_direct_gap_eV": 5.16, "least_direct_gap_at": "zone-boundary point k = (0.5, 0.5, 0)", "sizes_of_the_largest_moments_within_atomic_spheres_μB": {"Co": 2.63}}, "structure": {"cell": {"a": 8.975, "b": 6.667, "c": 7.509, "beta": 114.11}, "sites": [["Y", "4e", 0, 0.4467, 0.25], ["Co", "4a", 0, 0, 0], ["F", "4e", 0, 0.1119, 0.25], ["F", "8f", 0.0101, 0.3136, 0.9653], ["F", "8f", 0.2403, 0.0274, 0.6264]], "relaxed_in": "r²SCAN+U (U = 2.3 eV on Co)", "starting_structure": "a calculated one from the Alexandria database"}, "ground_state": {"method": "r²SCAN+U", "program": "dft", "energy_above_hull_meV_per_atom": 67, "band_gap_eV": 3.97, "magnetic_order": "antiferromagnetic"}, "run_times": {"this_property": ["HSE06 single point with band energies (14 atoms, 30 k-points, bands at 6 k-points, spin-polarised): 53 s on 16 vCPUs (AMD EPYC)."]}}